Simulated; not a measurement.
{"formula": "V4FeGaC2", "space_group": "P-6m2", "property": "Bader charges", "method": {"name": "r²SCAN, with Bader's analysis of the density", "program": "our DFT code", "known_error": "In our tests on over 100 crystals, our DFT code's and VASP's mean charges of an element differed by 0.01 e in the median, and by about 0.3 e at most, in perchlorates, where our DFT code's match a calculation with all the electrons."}, "notes": ["Sites are numbered by element in the order of the structure's list, and are given only where an element's atoms differ by 0.05 e or more.", "A Bader charge is not an oxidation state: in a salt it's usually smaller, and in an alloy it also counts how the atoms share the space.", "Our own script averages the atoms' charges, and gives any maximum of the density on a bond between two like atoms of a non-metal or metalloid to those atoms.", "Electrons between the atoms, as in an electride, count as an atom's unless the density has a maximum there.", "The remaining notes are on the crystal's structure and ground state.", "r²SCAN puts the magnetic metals Cr, Fe and Co too low in energy beside many of their compounds, so one that has been made can seem unstable, most of all where that element is among its competing phases.", "r²SCAN can give a metal moments that are too large, or that the real one lacks, and can choose the wrong order."], "caution": "The crystal's structure or ground state is in some doubt; see the notes after the results.", "structure": {"cell": {"a": 2.885, "c": 12.764}, "sites": [["V", "2g", 0, 0, 0.3355], ["V", "2h", "1/3", "2/3", 0.1588], ["Fe", "1a", 0, 0, 0], ["Ga", "1d", "1/3", "2/3", 0.5], ["C", "2i", "2/3", "1/3", 0.2476]], "relaxed_in": "r²SCAN", "starting_structure": "a calculated one from the Open Quantum Materials Database"}, "values": {"mean_charges_e": {"V": 1.17, "Fe": -0.51, "Ga": -0.63, "C": -1.76}, "charges_of_unlike_sites_e": {"V1": 1.2, "V2": 1.13}, "mean_basin_volumes_Å3": {"V": 9.5, "Fe": 16.0, "Ga": 17.4, "C": 10.4}}, "ground_state": {"method": "r²SCAN", "program": "our DFT code", "energy_above_hull_meV_per_atom": 86, "magnetic_order": "ferrimagnetic", "kind_of_order_is_decided_in_this_method": false}, "notes_on_the_results": {"notes": ["The remaining notes are on the crystal's structure and ground state.", "The magnetic order is undecided, since the lowest states are too close to rank with confidence."]}, "run_times": {"this_property": ["Our DFT code, r²SCAN single point with Bader charges (8 atoms, 1,156 k-points, spin-polarised): 2.8 min on 4 vCPUs (Intel Xeon)."]}}